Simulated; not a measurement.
{"property": "how strain changes a hop's barrier", "host": "wurtzite BeO", "formula": "BeO", "defect": "an interstitial Co", "symbol": "Co_i", "method": "Plane-wave PAW DFT, in a supercell of 224 sites with one k-point away from Γ, Gaussian smearing of 0.01 eV and no symmetry, at 0 K and without vibrations, dispersion or spin–orbit coupling. The starts are the lowest form and the highest saddle of the lowest path for long-range travel that a search with elastic bands had found in r²SCAN, without strain and with an older build. r²SCAN relaxed the atoms to 0.005 eV/Å without strain, and to 0.01 at each strain of the series. The saddle, to twice those forces, came from a minimum-mode search that tested its curvature and order once but not its ends, and was mostly followed by relaxations across that mode and our own Newton steps along it. HSE06, PBEsol and DD-r²SCAN each moved the atoms again, without strain. Each method has its own lattice and elastic constants, and its cutoff's middle is 570 eV in r²SCAN, 510 eV in HSE06, 510 eV in PBEsol and 570 eV in DD-r²SCAN. DD-r²SCAN is a dielectric-dependent global hybrid on r²SCAN, whose 33.8% of exact exchange is the inverse of r²SCAN's optical permittivity. Each relaxed cell was searched for lower electronic states, with an open shell's net spin held. A strained one starts from the unstrained structure and magnetic order, so another form may come lower under strain. Dipoles come from the stress less the perfect supercell's, averaged over the defect's own symmetry. Charged formation energies have Kumagai and Oba's correction, with r²SCAN's static permittivity and its slope in the strain. Their dipoles take the band edge's own slope, in place of the program's estimated offset. A barrier is a plain difference of energies.", "known_error": "This kind missed its check against measurements. The main methods missed five measured migration volumes, all small, by 93% of their mean size on average. Only one was in a host with a gap, germanium, where r²SCAN has the right sign but over twice the size. No saddle's anisotropy was checked. A migration volume can depend on the supercell's size, mostly in oxides and Ge. In r²SCAN a larger supercell changed 13 of 77 migration volumes by over 10% and 0.5 Å³, with a median of 19% among those. Ten of them were among the 32 in oxides, and two among the five in Ge.", "definitions": "Strain and stress are positive in tension. The conventional cell's a lies along x and its b in the plane of x and y, and tensors are listed as xx, yy, zz, yz, xz and xy. The elastic dipole is minus the formation energy's slope in the strain, with the atoms' chemical potentials fixed. The relaxation volume is that energy's slope in the pressure, where 1 Å³ is 6.24 meV/GPa. It's the crystal's change of volume at a fixed number of sites. An atom's listed neighbours are only its nearest, and may leave out bonds that are over about a tenth longer. A charged defect's values depend on where its electrons go, and have the Fermi level tied to the valence band's top unless they name the conduction band. Where a strain splits either edge, dipoles and slopes take its mean. The barrier is the saddle's energy over the lowest form's, which needn't lie beside it, and leaves out the defect's formation. The migration dipole is the saddle's less the mean over the lowest form's orientations, and a positive migration volume means that pressure raises the barrier. Under biaxial strain the crystal is a film on the named plane with a free face, and under uniaxial stress a bar along the named direction with free sides, both by linear elasticity. Slopes are for the printed orientation under each equivalent plane or direction. The series takes at each sign the one that lowers the energy most, as if the defect could turn, and does so for the form and the saddle separately, so it gives the easiest copy of this hop, which needn't be enough for long-range travel. The barrier's slopes hold only while a strain splits the lowest form's orientations by less than kT.", "notes": ["This charge needn't be the stable one at a given Fermi level.", "Without strain, one such path runs only within one plane, or any equivalent one, and the search found none as low that spreads further.", "All the methods share a supercell and k-point that needn't have the host's symmetry. Where an unpaired electron has nearly equal orbitals to choose from, that can pick one or turn the dipole.", "PBEsol has no value for the saddle, since an atom moved 0.44 Å from r²SCAN's structure.", "At a biaxial strain of +2% in r²SCAN, the saddle may have changed its form, as an atom moved 0.44 Å and its energy is 120 meV lower than the stresses account for.", "At some strains the program doubted the state or energy of the saddle (changed_orbitals)."], "host_crystal": {"space_group": "P6_3mc", "a_b_c_Å": {"r²SCAN": [2.691, 2.691, 4.371], "HSE06": [2.684, 2.684, 4.357], "PBEsol": [2.692, 2.692, 4.371], "DD-r²SCAN": [2.669, 2.669, 4.333]}, "volume_per_atom_Å3": {"r²SCAN": 6.85, "HSE06": 6.8, "PBEsol": 6.86, "DD-r²SCAN": 6.68}, "bulk_modulus_GPa": {"r²SCAN": 225, "HSE06": 228, "PBEsol": 217, "DD-r²SCAN": 240}, "elastic_constants_in_r²SCAN_GPa": {"C11": 462, "C12": 125, "C13": 87, "C33": 501, "C44": 149, "C66": 168}, "band_gap_eV": {"r²SCAN": 8.56, "HSE06": 9.65, "PBEsol": 7.52, "DD-r²SCAN": 12.01}, "gap_under_pressure_meV_per_GPa": {"r²SCAN": 49.3, "HSE06": 50.0, "PBEsol": 48.1, "DD-r²SCAN": 50.8}}, "lowest_form": {"charge": 1, "net_spin_μB": 2, "structure_in_r²SCAN": {"point_group_within_0.04_Å": "m", "in_words": "One Co lies between the sites, with 6 O at 1.91 to 2.19 Å, 3 Be at 2.01 Å and 2 Be at 2.27 Å. One Be lies between the sites, with 1 O at 1.54 Å, 3 O at 1.70 to 1.78 Å and 1 Co at 2.01 Å. A site of Be, which in the perfect crystal has 4 neighbours at a mean 1.65 Å, is empty, with 3 O at 1.74 to 1.77 Å and 1 O at 1.98 Å from its middle. The host's other largest moves are O by 0.34 Å. The largest moments, in μB, are 1.73 on Co.", "nearest_atoms_Å": ["Be 0.00 0.49 -0.77", "Co 0.00 -0.88 0.69", "O 0.00 2.02 -0.54", "O -1.45 -0.39 -0.59", "O 1.45 -0.38 -0.59", "O 0.00 0.40 -2.54", "O 0.00 0.45 2.06", "Be -1.49 -2.06 0.01", "Be 1.48 -2.06 0.01", "O -1.38 -1.96 1.75", "O 1.38 -1.96 1.75", "O 0.00 -2.73 -0.48", "Be 1.39 -0.31 2.39", "Be -1.39 -0.32 2.39"]}, "Bader_charges_and_volumes_in_r²SCAN": "Co +0.58 e and 8.6 Å³; Be +1.74 e and 1.3 Å³; the perfect host's Be +1.76 e and 1.4 Å³; the perfect host's O -1.76 e and 12.3 Å³", "elastic_dipole_eV": {"r²SCAN": [17.9, 16.4, 26.0, 0.5, 0.0, 0.0], "HSE06": [18.1, 16.6, 25.9, 0.6, 0.0, 0.0], "PBEsol": [17.1, 15.6, 24.3, 0.5, 0.0, 0.0], "DD-r²SCAN": [18.8, 17.0, 26.9, 0.7, 0.0, 0.0]}, "relaxation_volume_Å3": {"r²SCAN": 14.3, "HSE06": 14.2, "PBEsol": 14.0, "DD-r²SCAN": 14.0}, "relaxation_volume_with_the_Fermi_level_at_the_conduction_band_Å3": {"r²SCAN": 22.2, "HSE06": 22.2, "PBEsol": 21.7, "DD-r²SCAN": 22.1}}, "saddle": {"charge": 1, "net_spin_μB": 2, "structure_in_r²SCAN": {"point_group_within_0.04_Å": "1", "in_words": "One Co lies between the sites, with 1 O at 1.76 Å, 1 Be at 1.91 Å, 2 O at 1.94 to 2.01 Å and 4 Be at 2.19 to 2.36 Å. One Be lies between the sites, with 4 O at 1.56 to 1.75 Å, 1 Co at 1.91 Å and 1 Be at 2.05 Å. A site of Be, which in the perfect crystal has 4 neighbours at a mean 1.65 Å, is empty, with 3 O at 1.74 to 1.82 Å and 1 O at 2.25 Å from its middle. The host's other largest moves are O by 0.61 Å. The largest moments, in μB, are 1.74 on Co.", "nearest_atoms_Å": ["Be -0.23 -0.17 -0.95", "Co 0.37 0.29 0.80", "O -1.53 -0.93 -0.51", "O -0.15 -0.12 -2.54", "O 1.25 -0.92 -0.54", "O -0.15 1.54 -0.58", "O -0.19 -0.17 2.41", "Be -1.66 -1.00 -2.17", "Be -0.20 1.50 2.54", "Be 1.25 2.28 0.08", "Be 1.25 -0.97 2.52", "Be 2.60 -0.11 0.13"]}, "Bader_charges_and_volumes_in_r²SCAN": "Co +0.61 e and 9.8 Å³; Be +1.73 e and 1.3 Å³", "elastic_dipole_eV": {"r²SCAN": [15.9, 14.4, 34.6, -1.4, -0.6, 0.4], "HSE06": [15.6, 14.1, 34.8, -1.4, -0.7, 0.3], "DD-r²SCAN": [16.1, 14.8, 36.2, -1.6, -0.9, 0.1]}, "relaxation_volume_Å3": {"r²SCAN": 15.4, "HSE06": 15.1, "DD-r²SCAN": 14.9}, "relaxation_volume_with_the_Fermi_level_at_the_conduction_band_Å3": {"r²SCAN": 23.3, "HSE06": 23.1, "DD-r²SCAN": 23.1}}, "hop": {"largest_moves_between_its_ends": "Co by (-0.6, -0.9, -0.2) Å", "barrier_eV": {"r²SCAN": 0.98, "HSE06": 0.95, "DD-r²SCAN": 1.03}, "migration_dipole_eV": {"r²SCAN": [-1.3, -2.8, 8.6, -1.4, -0.6, 0.4], "HSE06": [-1.8, -3.2, 8.8, -1.4, -0.7, 0.3], "DD-r²SCAN": [-1.9, -3.1, 9.3, -1.6, -0.9, 0.1]}, "migration_volume_Å3": {"r²SCAN": 1.1, "HSE06": 0.9, "DD-r²SCAN": 1.0}, "slopes_of_the_barrier": {"meV_per_%_of_biaxial_strain": {"(0 0 1)": {"r²SCAN": 70, "HSE06": 82, "DD-r²SCAN": 83}}, "meV_per_%_of_strain_under_uniaxial_stress": {"[1 0 0]": {"r²SCAN": 17, "HSE06": 22, "DD-r²SCAN": 23}, "[1 1 0]": {"r²SCAN": 27, "HSE06": 32, "DD-r²SCAN": 34}, "[0 1 0]": {"r²SCAN": 36, "HSE06": 38, "DD-r²SCAN": 37}}}, "classical_rates_with_an_assumed_prefactor_of_1e13_per_s": {"at_400_°C": {"log10_of_hops_per_s": {"r²SCAN": 5.7, "HSE06": 5.9, "DD-r²SCAN": 5.3}, "factor_at_1_GPa_of_pressure": {"r²SCAN": 0.89, "HSE06": 0.91, "DD-r²SCAN": 0.9}, "range_of_the_methods_in_decades": 0.6}}}, "agreement_of_the_methods": "Each of the defect's volumes and slopes has 3 to 4 methods. Of the 9 that aren't close to zero, they agree on every sign, and their range is a median 6% of the largest size.", "series_in_r²SCAN": {"hydrostatic_pressure": {"volume_change_%": [-1.5, 0.0, 1.5], "pressure_GPa": [3.47, 0.0, -3.27], "lowest_form": {"mean_distance_from_Co_to_its_5_nearest_O_Å": [1.99, 1.999, 2.007]}, "saddle": {"mean_distance_from_Co_to_its_2_nearest_O_Å": [1.844, 1.849, 1.853]}, "barrier_eV": [1.003, 0.98, 0.957]}, "biaxial_strain_on_(0 0 1)": {"strain_%": [-2.0, -1.0, 0.0, 1.0, 2.0], "stress_GPa": [-12.19, -5.82, 0.0, 5.32, 10.16], "volume_change_per_unit_strain": 1.65, "lowest_form": {"mean_distance_from_Co_to_its_5_nearest_O_Å": [1.983, 1.991, 1.999, 2.008, 2.017]}, "saddle": {"mean_distance_from_Co_to_its_2_nearest_O_Å": [1.85, 1.849, 1.849, 1.847, 1.813]}, "barrier_eV": [0.82, 0.905, 0.98, 1.045, 0.934]}, "uniaxial_stress_along_[1 0 0]_unless_another_is_named": {"strain_%": [-1.0, 0.0, 1.0], "stress_GPa": [-4.33, 0.0, 4.08], "volume_change_per_unit_strain": 0.62, "lowest_form": {"direction": ["[1 1 0]", null, "[1 0 0]"], "mean_distance_from_Co_to_its_5_nearest_O_Å": [1.997, 1.999, 2.004]}, "saddle": {"direction": ["[0 1 0]", null, "[1 0 0]"], "mean_distance_from_Co_to_its_2_nearest_O_Å": [1.847, 1.849, 1.85]}, "barrier_eV": [0.948, 0.98, 1.006]}}, "run_times": ["r²SCAN relaxation and search for lower states of the perfect supercell, in the DFT code (224 atoms): 176 s on 8 vCPUs (AMD EPYC).", "r²SCAN relaxation and search for lower states, in the DFT code (225 atoms): 274 s on 8 vCPUs (AMD EPYC 9755).", "r²SCAN relaxations and searches for lower states under strain of the perfect supercell, in the DFT code, 5 runs (224 atoms): 192 to 613 s each on 8 vCPUs (AMD EPYC).", "r²SCAN relaxations and searches for lower states under strain, in the DFT code (225 atoms): 1,677 s on 8 vCPUs (AMD EPYC 9755).", "r²SCAN saddle search and search for lower states, in the DFT code (225 atoms): 4,312 s on 8 vCPUs (AMD EPYC 9755).", "r²SCAN saddle searches and searches for lower states under strain, in the DFT code (225 atoms): 17,529 s on 8 vCPUs (AMD EPYC 9755).", "HSE06 relaxation and search for lower states of the perfect supercell, in the DFT code (224 atoms): 24 s on one H200.", "HSE06 relaxation and search for lower states, in the DFT code (225 atoms): 29 s on one H100.", "HSE06 saddle search and search for lower states, in the DFT code (225 atoms): 56 s on one H100.", "PBEsol relaxation and search for lower states of the perfect supercell, in the DFT code (224 atoms): 72 s on 8 vCPUs (AMD EPYC).", "PBEsol relaxation and search for lower states, in the DFT code (225 atoms): 134 s on 8 vCPUs (AMD EPYC 9755).", "PBEsol saddle search and search for lower states, in the DFT code (225 atoms): 1,676 s on 8 vCPUs (AMD EPYC 9755).", "DD-r²SCAN relaxation and search for lower states of the perfect supercell, in the DFT code (224 atoms): 37 s on one H200.", "DD-r²SCAN relaxation and search for lower states, in the DFT code (225 atoms): 41 s on one H100.", "DD-r²SCAN saddle search and search for lower states, in the DFT code (225 atoms): 716 s on one H100."]}